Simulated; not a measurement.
{"formula": "Zr2FePtSb2", "space_group": "I-42d", "property": "dielectric response", "method": {"name": "r²SCAN perturbation theory, at 0 K", "program": "dft"}, "notes": ["In our tests on crystals that have gaps under 1.5 eV and no Pb or Bi, the electronic permittivity was up to 40% off.", "The indices and the reflectance, at normal incidence, hold well below the gap and above the vibrations, and the polarisability is by Clausius and Mossotti's relation. A single permittivity is a mean over directions, and the single index and the reflectance follow from the mean electronic permittivity. The principal indices are listed lowest first, and the birefringence is their spread.", "Tensors have x along a and y in the plane of a and b, and a Born tensor is that of the atom at its site's listed position, with a row for each direction of the field.", "The listed frequencies are harmonic, at Γ and transverse, with each degenerate set given once. Stability away from Γ wasn't calculated.", "The static permittivity is for a cell that keeps its shape, so it leaves out any part from a piezoelectric strain.", "The values leave out spin–orbit coupling.", "The remaining notes are on the crystal's structure and ground state.", "The gap in r²SCAN is typically 20 to 30% too narrow, by our tests."], "caution": "Some of these results are doubtful; see the notes after them.", "structure": {"cell": {"a": 6.256, "c": 12.384}, "sites": [["Zr", "8d", 0.2398, 0.25, 0.125], ["Fe", "4a", 0, 0, 0], ["Pt", "4b", 0, 0, 0.5], ["Sb", "8d", 0.7682, 0.25, 0.125]], "relaxed_in": "r²SCAN", "starting_structure": "a calculated one from the Open Quantum Materials Database"}, "values": {"static_permittivity": 28.1, "electronic_permittivity": 17.8, "ionic_permittivity": 10.4, "refractive_index": 4.22, "principal_refractive_indices": [4.195, 4.227, 4.227], "birefringence": 0.032, "reflectance_below_the_gap": 0.38, "electronic_polarisability_Å3_per_formula_unit": 24.5, "static_permittivity_tensor": [[27.7, 0, 0], [0, 27.7, 0], [0, 0, 29.0]], "electronic_permittivity_tensor": [[17.9, 0, 0], [0, 17.9, 0], [0, 0, 17.6]], "born_charges_e": [{"site": "Zr", "mean": 3.04, "tensor": [[2.97, 0, 0], [0, 3.09, 0.85], [0, 0.83, 3.05]]}, {"site": "Fe", "mean": -6.73, "tensor": [[-6.72, 0.6, 0], [-0.6, -6.72, 0], [0, 0, -6.75]]}, {"site": "Pt", "mean": -3.6, "tensor": [[-3.57, -0.32, 0], [0.32, -3.57, 0], [0, 0, -3.65]]}, {"site": "Sb", "mean": 2.13, "tensor": [[2.18, 0, 0], [0, 2.06, 0.23], [0, 0.31, 2.15]]}], "infrared_active_frequencies_cm-1": [110, 112, 118, 127, 137, 165, 178, 194, 197, 213, 221, 226, 228, 247], "permittivity_that_each_adds": [0.03, 0.37, 0.09, 0.31, 0.66, 0.58, 0.66, 0.06, 0.27, 1.57, 0.36, 1.49, 0.17, 3.74], "other_optical_frequencies_cm-1": [98, 109, 115, 116, 120, 220, 224, 242, 243, 249], "highest_polar_longitudinal_frequency_cm-1": 289}, "ground_state": {"method": "r²SCAN", "program": "dft", "energy_above_hull_meV_per_atom": 0, "magnetic_order": "none"}, "notes_on_the_results": {"notes": ["The k-mesh may be coarse for the vibrations. It wasn't refined further, since a small error in their forces would change the static permittivity by under 4%.", "The least direct gap is only 1.37 eV in r²SCAN, whose gaps are usually too narrow, so the electronic permittivity and the figures that grow with it may be too large. In our tests r²SCAN's ε∞ was 7% above measurement in GaAs, but 29% in Cu₂O, whose band edge has d states.", "Of the 10.4 that the ions add to the mean permittivity, 3.74 comes from the vibration at 247 cm⁻¹ (kinetic energy 80% Fe and 17% Zr), 1.57 from that at 213 cm⁻¹ (43% Fe, 29% Sb and 27% Zr) and 1.49 from that at 226 cm⁻¹ (54% Zr and 31% Fe). The lowest vibration that adds 0.1 or more is at 112 cm⁻¹ (62% Sb and 35% Zr), and adds 0.37. The polar vibrations' mean frequency, weighted by what each adds and taken over inverse squares, is 193 cm⁻¹.", "The lowest optical vibration's kinetic energy is 59% Sb and 41% Zr, and the highest one's 91% Fe."], "on_the_method": {"known_error": "In our tests against measurements, in r²SCAN, electronic permittivities over 5, in transition metals' compounds, were typically 16% too high (12 crystals), and static ones from 20 to 40 were 16% off (20, mostly measured at room temperature)."}}, "run_times": {"this_property": ["r²SCAN DFPT Γ-point phonons, permittivity and Born charges with their ground state (12 atoms, 5×5×5 k-mesh, further k-points of its own for the field's response): 67 s on 16 vCPUs (AMD EPYC)."]}}